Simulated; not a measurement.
{"formula": "CuAlS2", "space_group": "P-4m2", "property": "Pockels effect", "method": {"name": "r²SCAN perturbation theory for χ⁽²⁾, the Raman tensors, the Born charges and the vibrations at Γ, in a clamped cell at 0 K and at low optical frequency", "program": "The DFT code for χ⁽²⁾, the Raman tensors and the refractive indices for the vibrations, the Born charges and the clamped permittivity for the crystal's structure, with our own scripts for combining those by Veithen, Gonze and Ghosez's formula", "known_error": "In our tests on ten bulk crystals with gaps over 1.5 eV in r²SCAN, a main entry was typically 16% from the measured one and 0.6 to 1.3 times it, but three or four times off against films of AlN and GaN, and other entries were rougher."}, "notes": ["r is in Voigt's notation, with x, y and z along a, b and c. Symmetry gives the entries that aren't listed, and all change sign in the inverted crystal.", "Each largest value is over all polarisations of the light and directions of the field. The field's sense, which isn't given, is the one that makes r positive, and its parts' signs follow that.", "A field E changes the refractive index n by −n³rE/2.", "Copper's filled 3d levels lie too high in r²SCAN, which often makes the gap far too narrow, so the electrons' response may be several times too large.", "The remaining notes are on the crystal's structure and ground state.", "r²SCAN puts Cu's and Ag's filled d levels too high, so such a compound's gap is typically 0.6 to 1.1 eV too narrow, and can close."], "structure": {"cell": {"a": 3.709, "c": 5.326}, "sites": [["Cu", "1a", 0, 0, 0], ["Al", "1c", 0.5, 0.5, 0.5], ["S", "2g", 0, 0.5, 0.2529]], "relaxed_in": "r²SCAN", "starting_structure": "a calculated one from the Open Quantum Materials Database"}, "values": {"largest_r_pm_per_V": 0.72, "largest_n3r_pm_per_V": 10.1, "largest_n3r_over_the_permittivity_along_the_field_pm_per_V": 1.32, "of_the_largest_r": {"light_polarised": "along a", "field": "along c", "electrons_part_pm_per_V": 0.84, "ions_part_pm_per_V": -0.12, "clamped_permittivity_along_the_field": 7.67, "vibrations_that_give_most": [{"frequency_cm-1": 178, "part_pm_per_V": -0.24, "kinetic_energy": "59% on Cu, 29% on S and 12% on Al"}, {"frequency_cm-1": 457, "part_pm_per_V": 0.12, "kinetic_energy": "70% on Al and 30% on S"}]}, "r_pm_per_V": {"r13": -0.72, "r51": -0.17}, "electrons_parts_pm_per_V": {"r13": -0.84, "r51": -0.79}, "ions_parts_pm_per_V": {"r13": 0.12, "r51": 0.62}, "refractive_indices_for_light_polarised": {"across c": 2.416, "along c": 2.493}}, "measured": ["Measured on CuAlS2 (chalcopyrite, I-42d): refractive index 2.4."], "ground_state": {"method": "r²SCAN", "program": "dft", "energy_above_hull_meV_per_atom": 13, "magnetic_order": "none"}, "notes_on_the_results": {"notes": ["The electrons' response keeps r²SCAN's own gap, which is about 2.0 eV on its k-mesh, though a mesh can miss the band edges. The cell is clamped, as above its acoustic resonances, so the part that a piezoelectric strain adds is left out.", "The product n³r is largest for about the same light and field as r.", "The ratio of n³r to the clamped permittivity along the field is largest for about the same light and field as r.", "The structure was relaxed with older ones. The vibrations and the Born charges have the older ones too.", "The remaining notes are on the crystal's structure and ground state.", "The crystal lies 13 meV per atom above another structure of this formula, a measured one (COD 9009930) in space group I-42d."]}, "run_times": {"this_property": ["r²SCAN DFPT Γ-point phonons, permittivity and Born charges with their ground state (4 atoms, 192 k-points, further k-points of its own for the field's response): 41 s on 4 vCPUs (AMD EPYC).", "r²SCAN DFPT Raman tensors and χ⁽²⁾ with their ground state (4 atoms, 180 k-points, further k-points of its own for the field's response): 45 s on 16 vCPUs (Intel Xeon).", "Together these used 15 vCPU-minutes."]}}